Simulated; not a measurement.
{"formula": "KSnPS4", "space_group": "P2_1/c", "property": "point defect", "of": {"defect": "N on S's site", "site": ["S", "4e", 0.127, 0.0833, 0.9276]}, "method": {"name": "HSE06 supercell at one k-point, with the atoms held where r²SCAN left them after a search in PBEsol, and corrected for its size", "program": "VASP 6.6.1, with our DFT code for the band gap and the permittivities, and pydefect 0.10.1 for the correction", "known_error": "Only two deep acceptors' levels were checked, which were 0.06 and 0.13 eV deeper than measured; it binds localised holes less deeply than our study in r²SCAN, by up to 2 eV in the widest gaps."}, "notes": ["Only the nearest neighbours are listed, so longer bonds may be left out.", "The remaining notes are on the crystal's structure and ground state.", "The gap in r²SCAN is typically 20 to 30% too narrow, by our tests."], "caution": "Some of these results are doubtful; see the notes after them.", "values": {"host_band_gap_eV": 2.56, "stable_charges": [1, -1], "further_charges_may_be_stable": true, "transition_levels": [{"charges": "+1/-1", "above_valence_band_eV": 0.64, "below_conduction_band_eV": 1.92}]}, "structure": {"cell": {"a": 6.928, "b": 12.227, "c": 11.417, "beta": 128.96}, "sites": [["K", "4e", 0.1074, 0.1049, 0.3716], ["Sn", "4e", 0.299, 0.6285, 0.6148], ["P", "4e", 0.3437, 0.1621, 0.1336], ["S", "4e", 0.1293, 0.2354, 0.6458], ["S", "4e", 0.127, 0.0833, 0.9276], ["S", "4e", 0.3886, 0.75, 0.8494], ["S", "4e", 0.4911, 0.5466, 0.1963]], "relaxed_in": "r²SCAN", "starting_structure": "a measured one from the Crystallography Open Database"}, "ground_state": {"method": "r²SCAN", "program": "our DFT code", "energy_above_hull_meV_per_atom": 0, "magnetic_order": "none"}, "notes_on_the_results": {"notes": ["Charges from +1 to −1 were calculated, in a supercell of 56 atoms whose images lie 11.1 Å apart. There, at one mean-value k-point, away from Γ, VASP relaxed eleven defect structures with PBEsol, and then, with r²SCAN, the best at each charge that the defect held. A relaxation stops, often at its first step in the second functional, once it is predicted to gain under 4 meV more in the first or 8 meV in the second, and that gain is counted. One that runs out of steps may have up to 50 meV left. The size correction (after Kumagai and Oba) uses a static permittivity of 7 to 31 by axis. Of three sites it is on the one that is lowest at a charge of −1, by 0.13 and 0.14 eV in PBEsol. Its other charges were started only there, and on another site its levels may differ. Of the four sites that S has, only three were calculated.", "VASP then ran HSE06 on four of the defect's structures and on the perfect cell, with the atoms held. Those are the states that were stable in r²SCAN or might become so, and the hybrid hasn't tested any other charge. The valence-band top is the perfect cell's highest level, moved by r²SCAN's step from its k-point to the true top, and the gap of 2.6 eV is HSE06's by our DFT code. These values leave out spin–orbit coupling, which narrows the ground state's gap by 0.02 eV.", "As the Fermi level rises through the gap, the defect's charge goes from +1 to −1. (+1/−1) lies 0.64 eV above the valence-band top and 1.92 eV below the conduction-band bottom. It takes more than one electron at once, but there the charge 0 lies 0.05 eV higher, so near that a negative U isn't shown.", "Counting from the valence-band top, the study from r²SCAN's energies, in the same gap, has (+1/0) unsettled at 0.31 eV; (0/−1) at 0.84 eV. That study's energy at a charge of 0 isn't plain r²SCAN's, whose self-interaction tends to spread a carrier. The trapped hole's energy is taken from its orbital, as calculated in the same structure without that carrier.", "At a charge of −1, it has 1 P at 1.61 Å and 1 Sn at 2.22 Å, where S had 1 P at 2.07 Å and 1 Sn at 2.73 Å, and lies 0.6 Å off the site. At a charge of +1, it has 1 P at 1.63 Å and 1 Sn at 2.08 Å, where S had 1 P at 2.07 Å and 1 Sn at 2.73 Å, and lies 0.4 Å off the site, and one Sn atom has moved 0.9 Å towards the defect's site.", "With self-interaction taken out, the study in r²SCAN traps a hole 0.84 eV from the valence-band top, at a charge of 0. Methods can differ by half an eV or more on such a carrier, even on one structure.", "HSE06 often makes so wide a gap too narrow, by a few tenths of an eV or, in the widest, by over 2 eV, so levels may lie further from one edge or both than is given, and one just inside the true gap may be missed.", "The remaining notes are on the crystal's structure and ground state.", "Its volume ends 8% larger than in the measured structure from which it began, which is beyond the usual error."]}, "run_times": {"this_property": ["Our DFT code, r²SCAN single point (28 atoms, 12 k-points): 18 s on 4 vCPUs (Intel Xeon 6975P-C).", "Our DFT code, HSE06 single point with band energies (28 atoms, 12 k-points, bands at 1 k-point): 3.4 min on 32 vCPUs (Intel Xeon).", "Our DFT code, r²SCAN single point with band energies (28 atoms, 45 k-points, bands at 4 k-points): 25 s on 4 vCPUs (AMD EPYC 9R45).", "Our DFT code, r²SCAN DFPT Γ-point phonons, permittivity and Born charges with their ground state (28 atoms, 24 k-points, further k-points of its own for the field's response): 8 s on one H100 GPU.", "Our DFT code, r²SCAN DFPT Γ-point phonons with their ground state (28 atoms, 84 k-points): 4.1 min on 16 vCPUs (AMD EPYC).", "pydefect, finite-size charge corrections, 19 runs: 2 to 3 s each on 4 vCPUs, summing to 49 s.", "Its runs, timed or not, include those on the perfect crystal, and the semilocal search for the defect's structures."]}}